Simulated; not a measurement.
{"formula": "La4GaGe2", "space_group": "I-42d", "property": "relaxed structure and formation energy", "method": {"name": "r²SCAN", "program": "dft", "known_error": "On alloys and other crystals with few anions or none in our tests, it missed measured formation enthalpies by 0.05 eV per atom and volumes by 1.5% on average. Its competing phases and elements may have used any of our builds. Put on one zero, their energies agreed within 0.13 meV per atom in nine of ten, but about one magnetic run in fifty ended in another state."}, "notes": ["A learned potential took the relaxation's first steps, and DFT finished it. No distortion of lower symmetry was looked for, except any that an order of spins or orbitals brings, so the crystal may be unstable against one.", "The hull is built from a list of measured and predicted phases of these elements, in the same method. Most of those were relaxed by a learned potential and then loosely by DFT, which in a few left the potential's cell as it was.", "The states at the Fermi level are averaged over about 0.1 eV.", "The formation energy is relative to double hcp La, α-Ga and diamond Ge.", "Our list of phases has no other structure of this formula, so none was compared."], "structure": {"cell": {"a": 9.379, "c": 9.41}, "sites": [["La", "16e", 0.0698, 0.18, 0.3087], ["Ga", "4a", 0, 0, 0], ["Ge", "8d", 0.374, 0.25, 0.125]], "relaxed_in": "r²SCAN", "before_relaxation": {"source": "a calculated one from the Alexandria database", "space_group": "I-42d", "cell": {"a": 9.365, "c": 9.361}, "sites": [["La", "16e", 0.0715, 0.1784, 0.3073], ["Ga", "4a", 0, 0, 0], ["Ge", "8d", 0.3737, 0.25, 0.125]]}}, "values": {"formation_energy_eV_per_atom": -0.8, "energy_above_hull_meV_per_atom": 54, "cohesive_energy_eV_per_atom": 4.56, "band_gap_eV": 0.0, "states_at_fermi_level_per_eV_per_atom": 1.02, "unenhanced_sommerfeld_coefficient_mJ_per_K2_per_mol_of_atoms": 2.4, "density_g_per_cm3": 6.18, "volume_Å3_per_atom": 29.57, "magnetic_order": "none", "dimensions_of_bonding": 3, "is_polar": false, "nearest_neighbours_Å": {"La–Ge": 3.09, "La–Ga": 3.12}, "neighbours": {"La": "4 Ge at 3.09 to 3.40 Å, 2 Ga at 3.12 and 3.42 Å and 3 La (1 at 3.60, 1 at 3.62 and 1 at 3.70 Å)", "Ga": "8 La (4 at 3.12 and 4 at 3.42 Å)", "Ge": "8 La at 3.09 to 3.40 Å"}, "lowest_mixture_of_other_formulas": [{"formula": "La4Ge3", "space_group": "I-43d", "share_of_atoms": 0.667, "formation_energy_eV_per_atom": -0.974, "structure_is_by_analogy": true}, {"formula": "La5Ga3", "space_group": "P4/ncc", "share_of_atoms": 0.191, "formation_energy_eV_per_atom": -0.557, "structure_is_from": "the Materials Project"}, {"formula": "LaGa", "space_group": "Cmcm", "share_of_atoms": 0.143, "formation_energy_eV_per_atom": -0.69, "structure_is_from": "the Materials Project"}], "energy_above_that_mixture_meV_per_atom": 54}, "notes_on_the_results": {"notes": ["No lower state came from starting with parallel or opposed spins. The first, coarse run had moments, which died in the relaxation."]}, "run_times": {"relaxation_and_ground_state": ["The learned potential PET-MAD, first guess at the structure, which DFT may not use (14 atoms): 11 s on 4 vCPUs (Intel Xeon).", "r²SCAN single point, 4 runs (14 atoms): from 24 s (128 k-points, light settings) to 51 s (6×6×6 k-mesh) on 4 vCPUs (AMD EPYC), summing to 2.2 min.", "r²SCAN single point, 10 runs (spin-polarised, light settings): from 19 s (14 atoms, 5×5×5 k-mesh) to 45 s (28 atoms, 64 k-points) on 16 vCPUs (AMD EPYC), summing to 4.6 min.", "r²SCAN relaxation, 2 runs (14 atoms, 5×5×5 k-mesh, spin-polarised, 5 steps): 60 to 67 s each on 16 vCPUs (AMD EPYC).", "r²SCAN single point with band energies (14 atoms, 5×5×5 k-mesh, bands at 59 k-points): 21 s on 16 vCPUs (AMD EPYC).", "Together these used 2.0 vCPU-hours."]}}